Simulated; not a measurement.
{"formula": "Ag2Cr2AsS6", "space_group": "C2/m", "property": "dielectric response", "method": {"name": "r²SCAN finite displacements for the vibrations and the Born charges, by forces and Berry phases, and PBEsol+U (U = 2.8 eV on Cr) perturbation theory for the electronic permittivity, at 0 K, in its magnetic order", "program": "dft", "known_error": "In our tests on magnetic insulators, nearly all with a U, PBEsol's electronic permittivity on its own structures was typically 17% above the measured one (17 crystals, whose mean errors ran from 5 to 40%), and in CrN, where it stood in as it does here, both permittivities were about 35% above those of one measured film."}, "notes": ["The indices and the reflectance, at normal incidence, hold well below the gap and above the vibrations, and the polarisability is by Clausius and Mossotti's relation. A single permittivity is a mean over directions, and the single index and the reflectance follow from the mean electronic permittivity. The principal indices are listed lowest first, and the birefringence is their spread.", "Tensors have x along a and y in the plane of a and b, and a Born tensor is that of the atom at its site's listed position, with a row for each direction of the field. An element's sites are numbered in the structure's order.", "The listed frequencies are harmonic, at Γ and transverse, with each degenerate set given once. Stability away from Γ wasn't calculated.", "The remaining notes are on the crystal's structure and ground state.", "r²SCAN can choose the wrong magnetic order, or give one to a crystal that really has none."], "caution": "Some of these results are doubtful; see the notes after them.", "structure": {"cell": {"a": 6.128, "b": 10.544, "c": 6.986, "beta": 92.98}, "sites": [["Ag", "4g", 0, 0.1484, 0], ["Cr", "4h", 0, 0.3384, 0.5], ["As", "2c", 0, 0, 0.5], ["S", "4i", 0.3484, 0, 0.6888], ["S", "8j", 0.1605, 0.1715, 0.3155]], "relaxed_in": "r²SCAN", "starting_structure": "a calculated one from the Alexandria database"}, "values": {"static_permittivity": 16.9, "electronic_permittivity": 10.7, "ionic_permittivity": 6.26, "refractive_index": 3.26, "principal_refractive_indices": [3.018, 3.367, 3.396], "birefringence": 0.378, "reflectance_below_the_gap": 0.282, "electronic_polarisability_Å3_per_formula_unit": 41.1, "static_permittivity_tensor": [[18.6, 0, -3.5], [0, 17.6, 0], [-3.5, 0, 14.6]], "electronic_permittivity_tensor": [[11.5, 0, -0.06], [0, 11.3, 0], [-0.06, 0, 9.11]], "born_charges_e": [{"site": "Ag", "mean": 0.84, "tensor": [[0.65, 0, -0.13], [0, 0.69, 0], [-0.27, 0, 1.19]]}, {"site": "Cr", "mean": 1.91, "tensor": [[2.61, 0, -0.01], [0, 2.61, 0], [0.24, 0, 0.5]]}, {"site": "As", "mean": 4.39, "tensor": [[5.43, 0, -0.08], [0, 5.84, 0], [-0.9, 0, 1.92]]}, {"site": "S1", "mean": -1.69, "tensor": [[-2.13, 0, 0.36], [0, -2.1, 0], [0.15, 0, -0.83]]}, {"site": "S2", "mean": -1.63, "tensor": [[-1.92, -0.1, -0.09], [-0.17, -2.06, 0.03], [0.16, 0.23, -0.9]]}], "infrared_active_frequencies_cm-1": [25, 39, 141, 164, 182, 197, 219, 246, 248, 282, 287, 316, 329, 332, 390], "permittivity_that_each_adds": [2.05, 0.22, 0.02, 0.56, 0.31, 0.79, 0.42, 0.3, 0.71, 0.0, 0.08, 0.37, 0.32, 0.0, 0.1], "other_optical_frequencies_cm-1": [10, 48, 121, 163, 235, 243, 258, 259, 270, 272, 290, 297, 310, 366, 368], "highest_polar_longitudinal_frequency_cm-1": 396}, "ground_state": {"method": "r²SCAN", "program": "dft", "energy_above_hull_meV_per_atom": 38, "magnetic_order": "antiferromagnetic"}, "notes_on_the_results": {"notes": ["Perturbation theory here doesn't take r²SCAN with spin, so the electronic permittivity is PBEsol+U's, on the same structure. HSE06 gave no electronic permittivity. The response to a field didn't converge with the k-points of our usual mesh, and no finer one was run. So PBEsol stood in for HSE06, with a U of 2.8 eV on Cr. In our tests PBEsol+U's value was 8 to 34% above HSE06's in seven magnets, and 81% in one with a narrow gap, so it doesn't compare well with another crystal's in HSE06.", "Of the 6.26 that the ions add to the mean permittivity, 2.05 comes from the vibration at 25 cm⁻¹ (kinetic energy 62% Ag, 18% S and 11% Cr), 0.79 from that at 197 cm⁻¹ (69% As, 19% S and 12% Cr) and 0.71 from that at 248 cm⁻¹ (81% S and 12% Cr). The polar vibrations' mean frequency, weighted by what each adds and taken over inverse squares, is 43 cm⁻¹.", "The lowest optical vibration's kinetic energy is 100% Ag, and the highest one's 63% S and 27% Cr.", "The lowest frequency is too near zero to tell whether the crystal would distort, since for such a vibration a real one under 20 cm⁻¹ can't be told from an imaginary one.", "With so narrow a gap the electronic permittivity can be far off.", "The structure's symmetry forbids piezoelectricity.", "A comparison in PBEsol, with a U of 2.8 eV on Cr, on the crystal relaxed again, gave no result. In PBEsol+U the gap is only 0.05 eV, under our limit of 0.1 eV, below which the response to a field may not be converged. That relaxation, and any run in PBEsol with phonons or Berry phases, count in this record's times, but not in its values.", "A separate calculation in HSE06, on the structure that is given, and free to go on to a finer k-mesh, gave a mean electronic permittivity of 8.14.", "The remaining notes are on the crystal's structure and ground state.", "Without a U, the gap in r²SCAN of a compound with moments on an open d shell can be several times too narrow."]}, "run_times": {"this_property": ["r²SCAN finite-difference Γ-point phonons with their ground state, 2 runs (22 atoms, spin-polarised): 11 min (50 k-points) and 36 min (192 k-points) on 16 vCPUs (AMD EPYC).", "r²SCAN single point with Berry-phase polarisation, 21 runs (22 atoms, 108 k-points, spin-polarised): 29 to 82 s each on 16 vCPUs (AMD EPYC), summing to 20 min.", "HSE06 single point (22 atoms, 24 k-points, spin-polarised): 92 s on 16 vCPUs (AMD EPYC).", "HSE06 DFPT permittivity and Born charges with their ground state (22 atoms, 24 k-points, spin-polarised): 93 min on 32 vCPUs (AMD EPYC).", "PBEsol+U single point, 14 runs (22 atoms, spin-polarised): from 13 s (12 k-points, light settings) to 42 s (24 k-points) on 4 vCPUs (AMD EPYC), summing to 5.2 min.", "PBEsol+U single point, 2 runs (22 atoms, spin-polarised): 23 s (96 k-points) and 40 s (256 k-points) on 16 vCPUs (AMD EPYC).", "PBEsol+U search for the lowest filling of the orbitals, 3 runs (22 atoms, 9 k-points, spin-polarised, light settings): 8 to 12 s each on 4 vCPUs (AMD EPYC), summing to 29 s.", "PBEsol+U single point with band energies, 6 runs (22 atoms, spin-polarised): from 26 s (96 k-points, bands at 26 k-points) to 88 s (256 k-points, bands at 206 k-points) on 16 vCPUs (AMD EPYC), summing to 4.9 min.", "PBEsol+U DFPT permittivity and Born charges with their ground state (22 atoms, 96 k-points, further k-points of its own for the field's response, spin-polarised): 4.6 min on 16 vCPUs (AMD EPYC).", "PBEsol+U relaxation, 2 runs (22 atoms, spin-polarised): 31 s (108 k-points, 2 steps) and 42 s (50 k-points, 11 steps) on 16 vCPUs (AMD EPYC).", "Together these used 72 vCPU-hours."]}}